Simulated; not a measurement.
{"formula": "Sr3Fe2MoO9", "space_group": "P-3m1", "property": "magnetic ordering temperature, exchange couplings and magnons", "method": {"name": "r²SCAN linear response, with a classical Monte Carlo", "program": "The DFT code and UppASD 6.0.2", "known_error": "On insulators it came within a fifth of the measured ordering temperature for 10 of 16 in our first test, but within a quarter for only 3 of 11 in a second, where it gave 0.5 to 5 times the measured one."}, "notes": ["The spins are turned slightly, with all the electrons free to relax, and the energy is mapped on E = −Σ J e·e over pairs of unit vectors, so a positive J favours parallel spins.", "The magnons are from linear spin-wave theory without anisotropy.", "The response is on a k-mesh of 135 points, with 162 empty bands and a smearing of 0.05 eV.", "The response leaves out the U with which the crystal was relaxed.", "The Curie–Weiss temperature is much rougher than an ordering temperature, and can have the wrong sign where couplings compete.", "A coupling's neighbours are the number of such pairs that an atom of its first site has, on average.", "With the same couplings, quantum spins S would have mean-field and Curie–Weiss temperatures (S + 1)/S times as large as these classical ones.", "For Cr, Mn, Fe and Ni, r²SCAN's couplings are about 1.1 to 1.7 times too strong (judging by Alaei et al., arXiv:2504.15764). Classical spins order too low, which partly hides that in the temperature.", "The remaining notes are on the crystal's structure and ground state.", "In our tests on oxides, the gap in r²SCAN with a U missed measured ones by 0.5 eV on average, and was about as often too wide as too narrow.", "r²SCAN+U can choose the wrong magnetic order, or give one to a crystal that really has none."], "values": {"neel_temperature_K": 496, "mean_field_temperature_K": 979, "curie_weiss_temperature_K": -994, "model_keeps_the_order": true, "magnon_bandwidth_meV": 107, "fastest_magnon_speed_km_per_s": 39, "slowest_magnon_speed_km_per_s": 19, "mean_spins_with_what_they_induce_μB": {"Fe": 4.71}, "chief_couplings": [{"pair": "Fe–Fe", "distance_Å": 3.84, "neighbours": 3, "spins": "opposed", "J_meV": -82.4}, {"pair": "Fe–Fe", "distance_Å": 5.57, "neighbours": 6, "spins": "parallel", "J_meV": -0.38}, {"pair": "Fe–Fe", "distance_Å": 8.0, "neighbours": 3, "spins": "opposed", "J_meV": -2.5}]}, "structure": {"cell": {"a": 5.572, "c": 6.854}, "sites": [["Sr", "1a", 0, 0, 0], ["Sr", "2d", "1/3", "2/3", 0.3196], ["Fe", "2d", "1/3", "2/3", 0.8472], ["Mo", "1b", 0, 0, 0.5], ["O", "3e", 0.5, 0, 0], ["O", "6i", 0.1621, 0.8379, 0.6599]], "relaxed_in": "r²SCAN+U (U = 2.5 eV on Fe and 2.7 eV on Mo)", "starting_structure": "a calculated one from the Alexandria database"}, "ground_state": {"method": "r²SCAN+U", "program": "dft", "energy_above_hull_meV_per_atom": 0, "magnetic_order": "antiferromagnetic"}, "notes_on_the_results": {"notes": ["In this calculation it is an insulator.", "All of one atom's couplings add up to: Fe +253 meV. In such a sum each counts as positive where it favours this order. The model fades them out between 7 and 14 Å, and each sum is of the faded ones, though the chief couplings are given whole. In the model, parallel spins lie 255 meV per spin above this order, with the structure held.", "In the model this order is stable against every small turn, so no spiral, canting or other order lies lower."]}, "run_times": {"this_property": ["r²SCAN single point (15 atoms, 100 k-points, spin-polarised, light settings): 15 s on 4 vCPUs (AMD EPYC).", "r²SCAN single point with exchange couplings (15 atoms, 135 k-points, spin-polarised): 1.8 min on 16 vCPUs (AMD EPYC).", "UppASD, classical Heisenberg Monte Carlo temperature scan with the model's ground state and spin waves (2 spins and 118 couplings per cell, supercells of some thousands of spins): 40 s on 16 vCPUs (AMD EPYC).", "Together these used 40 vCPU-minutes."]}}